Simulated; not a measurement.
{"property": "binding energies and charge levels of a defect pair", "host": "3C-SiC", "formula": "SiC", "space_group": "F-43m", "defect": "B on a site of C next to N on a site of C", "symbol": "B_C–N_C", "method": "The defects' values and the gaps are calculated by DFT, and not measured. The main ones are the hybrid HSE06's, with r²SCAN's beside them where those were obtained. The program is the DFT code, a plane-wave PAW code, at 420 eV, with one mean-value k-point in each supercell. In every functional the cell is held at r²SCAN's lattice, and the host's sites and the distances between them are r²SCAN's. At each charge r²SCAN relaxed many starts in the small cell (sites, bonds made or broken, spins and random moves), and the best of those in the main cell. HSE06 then relaxed the best few at the charges that might be stable, with further starts where a carrier might settle on one atom. In the main cell the lowest states' energies add r²SCAN's change from that k-point to a 2×2×2 mesh. Charged cells have Kumagai and Oba's correction (Phys. Rev. B 89, 195205), by our own code, with the static permittivity. Band edges are the perfect crystal's in the same functional, a hybrid's from a coarse mesh plus r²SCAN's change to a fine one, and they aren't shifted to the measured gap. As a check of the size, r²SCAN's lowest structures were relaxed again in the large cell. There is no spin–orbit coupling, dispersion term or vibrational energy. Each run's spin is collinear and fixed. Open shells with no net spin were tried only on dangling bonds in a covalent crystal, or where some moments had turned over by themselves. Holes on separate anions were mostly tried only with parallel spins, so their net spin is undecided.", "known_error": "Against 60 measured levels of pairs, most of them in Si and none a deep one in an oxide, this method's HSE06 missed by 0.09 eV on average and by at most 0.42, so close levels or spins may be in the wrong order, and 14 of the 60 came out metastable or at or beyond a band's edge. Against 18 measured binding energies HSE06 missed by 0.21 eV on average and by at most 0.74, nearly always binding too strongly. Other functionals' values weren't checked against measurements. Levels in wide-gap oxides and nitrides are probably less sure, since they move with the share of exact exchange. The large cell moved about 95% of r²SCAN's levels and bindings by 0.09 eV or less, though it tends to move a layered host's further. Searching 61 defects again, with three times the random moves, found a lower state in HSE06 for 5 of them, by 0.2 to 0.5 eV, and at 7 of 183 stable charges.", "definitions": "The two parts are nearest neighbours of their kinds of site, and an interstitial lies beside its partner or on an atom beside it. A binding energy is the separate parts' energy less the pair's, so it's positive where they attract. At a fixed charge the parts share it in the cheapest way that their counted states allow, which may leave a hole (h⁺) or an electron (e⁻) to the crystal. At a given Fermi level each has its own stable charge, and electrons come and go at that level. A neutral defect is the lowest of its neutral state and its charged ones with their carriers given to the crystal, at the band's edge or self-trapped. Each charge has the lowest sites, shape and spin that were found for it, so a level may join states on unlike sites. Levels are thermodynamic. Stable charges, structures and unlabelled values are HSE06's. A level at or just beyond an edge is of a localised state, and may lie inside the real gap, above all where HSE06's is too narrow. Another functional's values are for the same charges, from its own valence band, and may lie outside its own gap. They're left out where no such state was obtained in it, or its lowest isn't counted. A state isn't counted if a carrier has over 30% of its weight spread on the far half of the atoms, so shallow, hydrogen-like levels are missing, and such a donor or acceptor shows as charged across the gap. Nor is one in which the host breaks down at an extreme charge, by joining its anions with more holes than the parts bring or by further atoms leaving their sites, though most that have a milder charge's shape do count, as do most pairs with v_O at +2. Such states weren't searched in full. A state's energy is its cell's less the perfect cell's, with its electrons exchanged at the valence band's top and no reservoir for its atoms. Its nearest atoms are in Å from its middle. An atom's moment is the spin in its share of the cell, which can be a neighbour's dangling bond's. A small v is a vacancy.", "notes_with_values_in_HSE06_unless_they_name_another_method": [], "band_gap_eV": {"HSE06": 2.23, "r2SCAN": 1.71}, "binding_energies": {"at_fixed_charge": [{"reaction": "B_C(0) + N_C(+1) → B_C–N_C(+1)", "binding_eV": {"HSE06": 0.12, "r2SCAN": 0.14, "r2SCAN_in_the_large_cell": 0.15}}, {"reaction": "B_C(-1) + N_C(+1) → B_C–N_C(0)", "binding_eV": {"HSE06": 0.5, "r2SCAN": 0.5, "r2SCAN_in_the_large_cell": 0.5}}], "by_fermi_level_in_HSE06": [{"fermi_level": "the valence band's top", "reaction": "B_C(+1) + N_C(+1) + e⁻ → B_C–N_C(+1)", "binding_eV": {"HSE06": -0.05}}, {"fermi_level": "mid-gap", "reaction": "B_C(-1) + N_C(+1) → B_C–N_C(0)", "binding_eV": {"HSE06": 0.5}}, {"fermi_level": "the conduction band's bottom", "reaction": "B_C(-1) + N_C(+1) → B_C–N_C(0)", "binding_eV": {"HSE06": 0.5}}], "between_neutral_defects_in_HSE06": {"binding_eV": {"HSE06": 2.06}, "with_their_carriers_in_the_crystal": ["N_C(+1)"]}, "further_apart_in_r2SCAN": {"charge": 0, "about": "Some pairings beyond nearest neighbours, on the nearest pair's kinds of site, each relaxed once at its spin, with no search. A negative energy means that it's bound more strongly.", "pairings": [{"sites_apart_Å": 4.36, "energy_above_the_nearest_pair_eV": {"r2SCAN": 0.19}}]}}, "stable_charges_in_HSE06": [1, 0], "charge_transition_levels": [{"transition": "(+1/0)", "above_valence_band_eV": {"HSE06": 0.29, "r2SCAN": 0.06, "r2SCAN_in_the_large_cell": 0.08}, "below_conduction_band_in_HSE06_eV": 1.94}], "parts_alone": {"B_C": {"stable_charges_in_HSE06": [1, 0, -1], "charge_transition_levels": [{"transition": "(+1/0)", "above_valence_band_eV": {"HSE06": 0.17, "r2SCAN": -0.01, "r2SCAN_in_the_large_cell": 0.03}, "below_conduction_band_in_HSE06_eV": 2.06}, {"transition": "(0/-1)", "above_valence_band_eV": {"HSE06": 0.67, "r2SCAN": 0.41, "r2SCAN_in_the_large_cell": 0.43}, "below_conduction_band_in_HSE06_eV": 1.56}]}, "N_C": {"stable_charges_in_HSE06": [1], "charge_transition_levels": []}}, "states": [{"method": "HSE06, with r²SCAN's change to the finer mesh in its energy", "charge": 4, "stable_for_fermi_levels_eV": null, "net_spin_μB": 0, "structure": "One B lies on a 4-fold site of C, with 4 Si at 1.92 to 2.05 Å. One N lies on a 4-fold site of C, with 4 Si at 1.89 to 1.90 Å. Those two atoms are 3.07 Å apart.", "energy_eV": {"HSE06": -36.413}, "of_which_Kumagai_Oba_correction_eV": 1.846}, {"method": "HSE06, with r²SCAN's change to the finer mesh in its energy", "charge": 2, "stable_for_fermi_levels_eV": null, "net_spin_μB": 2, "structure": "One N lies on a 4-fold site of C, with 4 Si at 1.89 to 1.91 Å. One B lies on a 4-fold site of C, with 4 Si at 1.92 to 2.03 Å. Those two atoms are 3.07 Å apart. Its largest moments, in μB, are 0.63 on B, 0.10 on Si and 0.10 on Si.", "energy_eV": {"HSE06": -37.885}, "of_which_Kumagai_Oba_correction_eV": 0.533}, {"method": "HSE06, with r²SCAN's change to the finer mesh in its energy", "charge": 1, "stable_for_fermi_levels_eV": [0.0, 0.29], "net_spin_μB": 1, "structure": "One N lies on a 4-fold site of C, with 4 Si at 1.88 to 1.92 Å. One B lies on a 4-fold site of C, with 4 Si at 1.91 to 1.98 Å. Those two atoms are 3.11 Å apart. Its largest moments, in μB, are 0.33 on B.", "energy_eV": {"HSE06": -38.066}, "of_which_Kumagai_Oba_correction_eV": 0.139, "nearest_atoms": ["N -0.02 1.10 -1.10", "B 0.02 -1.10 1.10", "Si 1.08 2.18 -2.18", "Si -1.12 -0.03 -2.17", "Si -1.12 2.17 0.03", "Si 1.12 0.00 0.00", "Si 1.11 -2.23 2.23", "Si -1.19 -2.22 0.01", "Si -1.19 -0.01 2.22"]}, {"method": "HSE06, with r²SCAN's change to the finer mesh in its energy", "charge": 0, "stable_for_fermi_levels_eV": [0.29, 2.23], "net_spin_μB": 0, "structure": "One B lies on a 4-fold site of C, with 4 Si at 1.89 to 1.93 Å. One N lies on a 4-fold site of C, with 4 Si at 1.87 to 1.94 Å. Those two atoms are 3.11 Å apart.", "energy_eV": {"HSE06": -37.779}, "of_which_Kumagai_Oba_correction_eV": 0, "nearest_atoms": ["B 1.10 -0.01 -1.10", "N -1.10 0.01 1.10", "Si -2.17 1.10 2.17", "Si 0.03 1.12 -0.03", "Si 0.03 -1.10 2.16", "Si -2.16 -1.10 -0.03", "Si 2.22 -1.10 -0.01", "Si 0.01 -1.10 -2.22", "Si 2.21 1.11 -2.21"]}], "search": {"charges_tried": [-2, -1, 0, 1, 2, 3, 4, 5, 6], "r2SCAN_relaxations_in_the_small_cell": 439, "r2SCAN_relaxations_in_the_main_cell": 23, "HSE06_relaxations": 6}, "host_crystal": {"lattice": "relaxed in r²SCAN", "primitive_cell_Å": ["2.1781 -2.1781 0.0000", "-2.1781 0.0000 -2.1781", "2.1781 2.1781 0.0000"], "atoms_Å": ["Si 0.0000 0.0000 0.0000", "C 1.0891 -1.0891 -1.0891"], "static_permittivity_in_r2SCAN_xx_yy_zz": [9.8, 9.8, 9.8], "supercells": {"small": {"atoms": 90, "nearest_image_Å": 10.2}, "main": {"atoms": 216, "nearest_image_Å": 13.1, "matrix": [[-3, 0, 3], [-3, 0, -3], [-3, -6, -3]], "k_point": [0.23, -0.23, -0.25]}, "large": {"atoms": 512, "nearest_image_Å": 17.4}}}, "run_times": ["search of many r²SCAN relaxations, four at a time, in the small cell, 13 runs (90 atoms): 494 to 1,050 s each on 16 vCPUs (AMD EPYC, Intel Xeon).", "r²SCAN relaxation, in the main cell, 25 runs: 46 to 319 s each on 8 vCPUs (AMD EPYC, Intel Xeon).", "HSE06 band edges, in the primitive cell (2 atoms): 6 s on 32 vCPUs (AMD EPYC).", "r²SCAN band edges, in the primitive cell, 2 runs (2 atoms): 4 to 17 s each on 32 vCPUs (AMD EPYC).", "HSE06 relaxation, in the main cell, 7 runs: 5 to 19 s each on one H100.", "r²SCAN single point, in the main cell on 2×2×2 k-points, 18 runs: 52 to 205 s each on 16 vCPUs (AMD EPYC, Intel Xeon).", "r²SCAN single point, in the main cell, 5 runs: 35 to 80 s each on 8 vCPUs (AMD EPYC, Intel Xeon).", "r²SCAN relaxation, in the large cell, 4 runs: 6 to 10 s each on one H100."]}